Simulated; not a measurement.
{"property": "binding of a point defect to a dislocation", "host": "AlAs", "host_structure": "zinc-blende", "dislocation": "perfect 60° dislocation", "burgers_vector": "1/2⟨110⟩, 4.02 Å long", "line": "⟨110⟩", "glide_plane": "{111}", "core": "As core", "form": "glide set, with a 5/7 ring and a single period (rings as seen along the line)", "defect": "B in place of Al", "series": ["Substitutes for Al, and its vacancy, at the perfect 60° dislocation (As core) in AlAs, by defect", "B in place of Al at the dislocations of AlAs, by dislocation"], "definition": "The defect's energy in the perfect crystal less that at its best place found at the core, each over the same cell without it, so that a positive value means attraction. The defect is defined by the atoms added and removed, and may take any shape. The main value has the Fermi level at the middle of each method's own gap, and on each side the charge that HSE06 makes stable there, among those found. The cores' own bands keep their filling.", "cell": "A periodic cell of 576 atoms, 16.1 Å long along the line, has two straight dislocations of opposite sign. Each lies 20 Å from the nearest other, and the cell was strained to cancel its mean stress, except along the line. They were begun undissociated, and the cell is too small for widely split partials. The two cores are chemically unlike, and can carry opposite charges, which shifts each one's electrostatic potential. One dislocation takes the defect.", "method": "Plane-wave PAW DFT in our DFT code, at 0 K, with no vibrations or spin–orbit coupling. Every run has a cutoff of 330 eV (the middle of its fade, and below the program's default for many elements), with our DFT code's larger frozen core for As, and Gaussian smearing of 0.01 eV. r²SCAN relaxed the structures, at its own lattice. The values in HSE06 and a dielectric-dependent r²SCAN hybrid (12.1% exact exchange, which is 1/ε∞ in r²SCAN) are single points on those. Each supercell's energy follows our DFT code's search for lower electronic states, magnetic ones included. The reference is a perfect supercell of 576 atoms with the same length along the line. Forces are under 0.02 eV/Å, at the k-point (¼, ¼, ¼). Charged cells have Kumagai and Oba's correction, with r²SCAN's static permittivity (a mean of 10.3), and the two cells are aligned by the potential at the atoms farthest from the cores. A charge counts only where our own test finds its carriers bound to the defect, and not spread through the cell or along a core. A carrier that only a hybrid's own relaxation would trap is missed.", "search": "At the core the learned potential PET-MAD made 55 relaxations, from unlike sites and from random leaps. At each charge of the main search another learned potential relaxed 35 starts. DFT relaxed 24 structures: the lowest of those and some sites picked for their strain or bonding, and at other charges its own lowest and some with a bond opened. The perfect crystal was searched likewise, with 6 in DFT.", "known_errors": "This kind of calculation missed its small check against measurements. In Si, r²SCAN binds neutral O 44% and neutral B 90% more strongly than measured, and neutral Au 53% more weakly, though measurements average over sites. A weaker check of sites, mostly against images of nitride alloys, passed with 9 of 10: in eight cases in GaN, AlN and diamond (four from one experiment) r²SCAN puts the solute on the observed side of the core, as its size alone would, and in GaN it picks the dislocation that gathers more Al, but not the one that gathers more Mg. Binding energies in other hosts, and the charge levels, are unchecked. In 15 repeats, a cell with 1.8 times the atoms changed r²SCAN's binding by 0.025 eV (3%) on average, and by up to 0.08 eV (20%) for a charged dopant in GaAs. In 5, a longer line changed it by 0.016 eV (1%) on average. In 29 random cases, two searches from different seeds, one twice as wide and neither with exchanges of atoms, gave main values within 0.05 eV in 25. For a vacancy and an interstitial in SiC they differed by 0.6 and 0.7 eV (19 and 66%). In 6 cases the energy at some charge differed by over 0.1 eV, so the other charges and the levels are less sure. On 67 bindings in 14 semiconductors, r²SCAN in VASP differed by 0.024 eV (2%) on average, and at most by 0.18 eV (43%), for Cu in InP. That leaves out five in which VASP ended in another spin state, and those in which it gave no value. In 58 tests of r²SCAN, PBEsol and RPBE on small cells, these settings gave forces within 0.5% of those at 600 eV with the default cores.", "charge": {"at_the_core": 0, "in_the_perfect_crystal": 0}, "binding_energy_eV": {"r²SCAN": 0.62, "HSE06": 0.61, "dielectric-dependent r²SCAN hybrid": 0.64}, "agreement": "All find attraction. They span 0.03 eV, or 5% of their mean size.", "by_charge": {"+2": {"r²SCAN at the core": "4 As at 2.10–2.14 Å, 0.0 μB", "r²SCAN in the perfect crystal": "leaves holes in a band"}, "+1": {"r²SCAN at the core": "4 As at 2.10–2.15 Å, 1.0 μB", "r²SCAN in the perfect crystal": "not calculated"}, "0": {"r²SCAN at the core": "4 As at 2.10–2.17 Å, 0.0 μB", "r²SCAN in the perfect crystal": "4 As at 2.17–2.18 Å, 0.0 μB", "binding_eV": {"r²SCAN": 0.62, "HSE06": 0.61}}, "−2": {"r²SCAN at the core": "changes the other dislocation's bonds, probably by passing carriers to it", "r²SCAN in the perfect crystal": "leaves electrons in a band"}}, "charge_levels": {"about": "Transitions between the charges that count, in eV above the perfect crystal's valence edge, so with no shallow, hydrogen-like ones. HSE06 has only the charges that r²SCAN makes stable, or nearly so, in or near its gap, at the core or in the crystal. The core's are given only within the window in which the clean core stays neutral, as judged by the clean array's bands and by opening or forming a bond to trap two carriers, with like trials of one. Here it's narrowed by a deeper trap, which separate runs found by relaxing a guest's charged form without the guest.", "r²SCAN": {"crystal's_gap": 1.81, "in_the_perfect_crystal": "none found", "window": [0.59, 1.35], "at_the_core": {"+2/0": 0.76}, "binding_eV_with_the_Fermi_level_at_the_window's_ends": [0.96, 0.62]}, "HSE06": {"crystal's_gap": 2.09, "in_the_perfect_crystal": "none found", "window": [0.83, 1.65], "at_the_core": {"+2/0": 1.01}, "binding_eV_with_the_Fermi_level_at_the_window's_ends": [0.96, 0.61]}}, "by_place": {"about": "r²SCAN's binding at each unlike place that it relaxed, with the charge 0 there and in the perfect crystal.", "columns": ["x from the core's middle (Å)", "y", "the clean site's volume (% over the crystal's)", "nearest atoms", "binding (eV)"], "rows": [[1.2, -2.7, -6.2, "4 As at 2.10–2.17 Å", 0.62], [-1.9, -2.7, -5.5, "4 As at 2.08–2.18 Å", 0.62], [-1.0, 0.8, -3.4, "4 As at 2.08–2.16 Å", 0.27], [-2.2, 0.7, -3.4, "4 As at 2.10–2.25 Å", 0.01], [-8.4, 10.7, 0.1, "4 As at 2.16–2.18 Å", 0.0, "between the dislocations"], [1.2, -2.8, -6.2, "4 As at 2.10–2.17 Å", -0.08], [1.6, 4.2, 9.2, "3 As at 2.09–2.14 Å", -0.95]]}, "structures_in_r²SCAN": {"about": "Of the main states. Atoms are given in Å from the guest, with z along the line, and at the core y normal to {111}. The crystal's nearest neighbours are 2.46 Å apart. A Löwdin charge depends on its basis, and suits only a comparison of the two places.", "clean_core": {"period_ang": 4.02, "in_8.03_ang_of_line": {"rings_of_3_4_5_or_7_atoms": {"5": 2, "7": 6}, "atoms_without_their_four_usual_neighbours": {"As bonded to 2 Al and 1 As": 2, "As bonded to 3 Al and 1 As": 2}}, "shortest_and_longest_bonds_ang": {"Al–As": [2.38, 2.6], "As–As": [2.46, 2.46]}, "least_and_greatest_bond_angle_deg": [81, 135]}, "at_the_core": {"ang_from_the_core's_middle": 2.9, "side": "the extra half-plane's (compressed)", "clean_site's_Voronoi_volume_percent_over_the_crystal's": -6.2, "clean_site's_neighbours": {"As": 4}, "electron's_potential_energy_at_the_clean_site_over_the_far_atoms'_eV": 0.54, "nearest_atoms": "4 As at 2.10–2.17 Å", "ang_off_its_site": 0.13, "host_atoms_that_moved_over_0.3_bonds": 0, "Lowdin_charge_e": -0.38, "moment_added_to_the_cell_muB": 0.0, "atoms": ["B 0.00 0.00 0.00", "As -1.91 -0.83 0.28", "As -0.36 2.09 -0.02", "As 1.04 -0.64 1.76", "As 1.02 -0.68 -1.79", "Al -3.10 0.01 -1.62", "As -2.49 2.34 -1.27", "Al 3.28 0.22 1.62", "Al 1.53 3.30 -0.93", "Al -3.04 0.03 2.32", "Al -2.07 -3.23 0.21", "Al 1.25 -3.08 1.97", "Al 1.26 -3.10 -1.97", "Al 0.03 0.12 -3.90", "Al 0.04 0.12 3.94", "Al 3.24 0.20 -2.29", "As 2.86 2.62 1.15", "As -2.14 -0.88 -3.69", "As -2.53 2.41 2.69"]}, "in_the_perfect_crystal": {"nearest_atoms": "4 As at 2.17–2.18 Å", "ang_off_its_site": 0.0, "host_atoms_that_moved_over_0.3_bonds": 0, "Lowdin_charge_e": -0.33, "moment_added_to_the_cell_muB": 0.0, "relaxation_volume_from_the_cell's_pressure_ang3": -20.9, "atoms": ["B 0.00 0.00 0.00", "As 0.00 2.17 0.00", "As -2.05 -0.73 0.00", "As 1.02 -0.72 -1.78", "As 1.02 -0.72 1.78", "Al -1.14 3.20 1.97", "Al -1.14 3.20 -1.97", "Al -3.39 0.01 1.97", "Al -3.39 0.01 -1.97", "Al 2.28 3.20 0.00", "Al -2.26 -3.21 0.00", "Al 1.13 -3.21 -1.96", "Al 1.13 -3.21 1.96", "Al 3.41 0.01 1.96", "Al 3.41 0.01 -1.96", "Al -0.01 0.00 3.94", "Al -0.01 0.00 -3.94"]}}, "run_times": ["r²SCAN relaxation of the host alone in the dipole's cell, with a search for lower electronic states, in our DFT code (576 atoms): 31 s on one H100.", "a search of a defect's sites and shapes, with the learned potential PET-MAD, 2 runs (576 atoms): 118 to 404 s each on 16 vCPUs (AMD EPYC, Intel Xeon).", "r²SCAN relaxation of the defect in the dipole's cell, with a search for lower electronic states, in our DFT code, 24 runs (576 atoms): 30 to 174 s each on one H100.", "relaxations with a learned potential, and not DFT, 7 runs (576 atoms): 2 to 8 s each on one shared H100.", "r²SCAN relaxation of the host after the guest has left, in the dipole's cell, with a search for lower electronic states, in our DFT code, 5 runs (576 atoms): 31 to 49 s each on one H100.", "HSE06 single point of the defect in the dipole's cell, with a search for lower electronic states, in our DFT code, 2 runs (576 atoms): 49 to 58 s each on one H100.", "HSE06 single point of the host alone in the dipole's cell, with a search for lower electronic states, in our DFT code (576 atoms): 49 s on one H100.", "r²SCAN relaxation of carriers that the clean core traps, in the dipole's cell, with a search for lower electronic states, in our DFT code, 8 runs (576 atoms): 31 to 216 s each on one H100.", "HSE06 single point of carriers that the clean core traps, in the dipole's cell, with a search for lower electronic states, in our DFT code, 2 runs (576 atoms): 49 to 68 s each on one H100.", "dielectric-dependent r²SCAN hybrid single point of the defect in the dipole's cell, with a search for lower electronic states, in our DFT code (576 atoms): 69 s on one H100.", "dielectric-dependent r²SCAN hybrid single point of the host alone in the dipole's cell, with a search for lower electronic states, in our DFT code (576 atoms): 70 s on one H100.", "r²SCAN relaxation of the host alone in the perfect supercell, with a search for lower electronic states, in our DFT code (576 atoms): 24 s on one H100.", "r²SCAN relaxation of the defect in the perfect supercell, with a search for lower electronic states, in our DFT code, 6 runs (576 atoms): 26 to 39 s each on one H100.", "HSE06 single point of the defect in the perfect supercell, with a search for lower electronic states, in our DFT code (576 atoms): 51 s on one H100.", "HSE06 single point of the host alone in the perfect supercell, with a search for lower electronic states, in our DFT code (576 atoms): 50 s on one H100.", "dielectric-dependent r²SCAN hybrid single point of the defect in the perfect supercell, with a search for lower electronic states, in our DFT code (576 atoms): 70 s on one H100.", "dielectric-dependent r²SCAN hybrid single point of the host alone in the perfect supercell, with a search for lower electronic states, in our DFT code (576 atoms): 72 s on one H100."]}